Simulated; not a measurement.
{"formula": "MnTi3V2(PO4)6", "space_group": "R3", "property": "piezoelectric response", "method": {"name": "r²SCAN+U (U = 1.7 eV on Mn, 1.4 eV on Ti and 1 eV on V), from the Berry phases and stresses of strained cells, the Born charges and the vibrations at Γ, at 0 K, with those charges from Berry phases, and with the electronic permittivity in HSE06, in its magnetic order", "program": "dft", "known_error": "In our tests of r²SCAN on three crystals like wurtzite, d₃₃ was 2 to 20% from the measured one, and a soft crystal's coefficients, or those whose electrons' and atoms' parts largely cancel, can be much further off; none of those tests was on a magnet."}, "notes": ["Perturbation theory here doesn't take r²SCAN with spin, so the electronic permittivity, on which k² and g rest in part, is HSE06's. In our tests HSE06's electronic permittivity was 5% below the measured one in MnO, and 7 to 25% below PBEsol+U's in four oxides.", "The coefficients are the independent ones of one domain, in Voigt's notation, with x along a and y in the plane of a and b. e is for a held strain, and d for a free crystal. Both change sign in the inverted crystal.", "The remaining notes are on the crystal's structure and ground state.", "In our tests on oxides, the gap in r²SCAN with a U missed measured ones by 0.5 eV on average, and was about as often too wide as too narrow.", "r²SCAN+U can choose the wrong magnetic order, or give one to a crystal that really has none."], "caution": "Some of these results are doubtful; see the notes after them.", "values": {"largest_longitudinal_e_C_per_m2": 0.68, "largest_longitudinal_d_pC_per_N": 4.4, "largest_shear_d_pC_per_N": 4.0, "size_of_hydrostatic_d_pC_per_N": 3.3, "largest_longitudinal_g_mV_m_per_N": 43.2, "largest_thickness_coupling_k2_percent": 2.6, "largest_shear_thickness_coupling_k2_percent": 0.9, "largest_clamped_film_e31f_C_per_m2": 0.14, "largest_harvesting_figure_GPa": 0.22, "e_C_per_m2": {"e11": 0.09, "e14": -0.02, "e15": -0.13, "e22": -0.02, "e31": -0.2, "e33": -0.68}, "d_pC_per_N": {"d11": 0.7, "d14": -0.2, "d15": -2.0, "d22": -0.2, "d31": 0.5, "d33": -4.4}, "elastic_constants_GPa": {"C11": 223, "C12": 103, "C13": 86.8, "C33": 177, "C44": 64.9, "C14": -0.5, "C15": -1.8}}, "structure": {"cell": {"a": 8.615, "c": 20.66}, "sites": [["Mn", "3a", 0, 0, -0.0012], ["Ti", "3a", 0, 0, 0.2091], ["Ti", "3a", 0, 0, 0.5015], ["Ti", "3a", 0, 0, 0.7125], ["V", "3a", 0, 0, 0.357], ["V", "3a", 0, 0, 0.8561], ["P", "9b", 0.0355, 0.3679, 0.7703], ["P", "9b", 0.0438, 0.6725, 0.2717], ["O", "9b", 0.0028, 0.1892, 0.163], ["O", "9b", -0.001, 0.8083, 0.6666], ["O", "9b", 0.0206, 0.1819, 0.78], ["O", "9b", 0.0181, 0.8375, 0.279], ["O", "9b", 0.1185, 0.4544, 0.7079], ["O", "9b", 0.1624, 0.6963, 0.5918], ["O", "9b", 0.1687, 0.7034, 0.2143], ["O", "9b", 0.1608, 0.4928, 0.1032]], "relaxed_in": "r²SCAN+U (U = 1.7 eV on Mn, 1.4 eV on Ti and 1 eV on V)", "starting_structure": "a calculated one from the Materials Project"}, "ground_state": {"method": "r²SCAN+U", "program": "dft", "energy_above_hull_meV_per_atom": 28, "magnetic_order": "ferrimagnetic", "kind_of_order_is_decided_in_this_method": false}, "notes_on_the_results": {"notes": ["The longitudinal e is largest in size along c, at −0.68 C/m². Of that, −0.21 comes from the electrons with the atoms held, and −0.47 from the atoms' shifts.", "A plate's most nearly longitudinal thickness vibration has a coupling k² of up to 2.6%, with the plate's normal along c. Along it, the static permittivity with the cell held is 11.2, and the stiffness against stretching is 177 GPa. A shear thickness vibration's k² is up to 0.9%, with the normal along (x, y, z) = (−0.39, 0.55, 0.74). Its motion is along (x, y, z) = (0.40, −0.56, 0.72), with an e of 0.23 C/m² in size and a stiffness at zero field of 55.6 GPa. The static permittivity along that normal is 10.8.", "In a film that its substrate holds in the plane, the transverse coefficient e₃₁,f, which is the charge on its faces for a stretch in the plane, is up to 0.14 C/m² in size, with the film's normal along (x, y, z) = (−0.28, 0.83, 0.48). With that normal, e₃₁,f is −0.14 C/m² for a stretch along (x, y, z) = (−0.28, −0.55, 0.79), against −0.04 for one across that. Of the −0.14, −0.02 comes from the electrons with the atoms held, and −0.12 from the atoms' shifts, to which the vibration at 911 cm⁻¹ (63% O and 36% P, by kinetic energy) gives −0.09. The harvesting figure e₃₁,f²/ε is up to 0.22 GPa, with the normal along (x, y, z) = (−0.29, 0.83, 0.48), where the film's relative permittivity is 10.6.", "In size, the largest longitudinal d is 4.4 pC/N, along c. The largest voltage coefficient g of a plate with electrodes on its faces, which is d over the free crystal's permittivity, both along its normal, is 43.2 mV m/N, along c. The largest shear coefficient of any cut is 4.0 pC/N in size, with the field along (x, y, z) = (−0.41, 0.57, 0.71), and the shear in a plane that contains the field. The hydrostatic coefficient, which is the polarisation that an equal pressure on all sides gives, is 3.3 pC/N in size. For a field along the polar axis, in whichever sense gives the larger result, the least of the three principal strain coefficients is −0.5 pC/N. That is no further from zero than its error of 0.8 pC/N, so its sign isn't settled.", "For comparison, the crystal was relaxed again and calculated wholly in PBEsol, with a U of 3.9 eV on Mn and 2.4 eV on V. Its volume there is 0.2% smaller. Its gap on the k-mesh is then 0.88 eV. That gives a largest longitudinal e of 0.71 C/m² and d of 4.7 pC/N. That relaxation, and any run in PBEsol with phonons or Berry phases, count in this record's times, but not in its values.", "The remaining notes are on the crystal's structure and ground state.", "The magnetic order is undecided, since the lowest states are too close to rank with confidence.", "The gap depends on the order: in r²SCAN+U and on the same k-points, another state, with opposed spins and no net moment, has a gap that is 0.05 eV wider."]}, "run_times": {"this_property": ["r²SCAN+U finite-difference Γ-point phonons with their ground state (36 atoms, 4×4×4 k-mesh, spin-polarised): 80 min on 16 vCPUs (Intel Xeon).", "r²SCAN+U single point with Berry-phase polarisation, 78 runs (36 atoms, spin-polarised): from 48 s (5×5×5 k-mesh) to 5.7 min (6×6×6 k-mesh) on 16 vCPUs, summing to 3.7 h.", "HSE06 single point (36 atoms, 3×3×3 k-mesh, spin-polarised): 1.8 min on 16 vCPUs (Intel Xeon).", "HSE06 DFPT permittivity and Born charges with their ground state (36 atoms, 3×3×3 k-mesh, further k-points of its own for the field's response, spin-polarised): 15 min on 32 vCPUs (Intel Xeon).", "PBEsol+U single point (36 atoms, 3×3×3 k-mesh, spin-polarised): 67 s on 4 vCPUs (Intel Xeon).", "PBEsol+U single point, 2 runs (36 atoms, spin-polarised): 39 s (98 k-points) and 75 s (128 k-points) on 16 vCPUs (Intel Xeon).", "PBEsol+U relaxation (36 atoms, 50 k-points, spin-polarised, 7 steps): 50 s on 16 vCPUs (Intel Xeon).", "PBEsol+U single point with band energies, 3 runs (36 atoms, 98 k-points, spin-polarised): from 50 s (bands at 12 k-points) to 83 s (bands at 72 k-points) on 16 vCPUs (Intel Xeon), summing to 3.2 min.", "PBEsol+U DFPT Γ-point phonons, permittivity and Born charges with their ground state (36 atoms, 4×4×4 k-mesh, further k-points of its own for the field's response, spin-polarised): 14 min on 16 vCPUs (Intel Xeon).", "PBEsol+U single point with Berry-phase polarisation, 5 runs (36 atoms, 6×6×6 k-mesh, spin-polarised): 68 s to 4.1 min each on 16 vCPUs, summing to 14 min.", "Together these used 98 vCPU-hours."]}}